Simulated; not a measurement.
{"formula": "TiGeO4", "space_group": "I-4m2", "property": "spin–orbit splittings at the band edges", "method": {"name": "r²SCAN with spin–orbit coupling", "program": "dft", "known_error": "In our tests on 11 semiconductors with no atom heavier than tellurium, r²SCAN's split-off energies were typically 5% under the measured ones (in Carrier and Wei, arXiv:cond-mat/0403409), while its gaps are usually too narrow, and its spin splittings have had only one test against measurement (Sakano et al., arXiv:1205.3005)."}, "notes": ["The bands, and so the gap, were made self-consistent with spin–orbit coupling, with no atom moved.", "Coordinates of k are in the reciprocal axes of the conventional cell.", "The remaining notes are on the crystal's structure and ground state.", "The gap in r²SCAN is typically 20 to 30% too narrow, by our tests."], "structure": {"cell": {"a": 3.702, "c": 9.611}, "sites": [["Ti", "2a", 0, 0, 0], ["Ge", "2c", 0, 0.5, 0.25], ["O", "4e", 0, 0, 0.2089], ["O", "4f", 0, 0.5, 0.0539]], "relaxed_in": "r²SCAN", "starting_structure": "a calculated one from the Alexandria database"}, "values": {"r²SCAN_gap_without_the_coupling_eV": 2.83, "r²SCAN_gap_with_the_coupling_eV": 2.82, "valence_top_at": "zone-boundary point k = (0.5, 0.5, 0.5)", "conduction_bottom_at": "Γ", "valence_spin_splitting_meV": 9, "conduction_spin_splitting_meV": 0, "conduction_spin_splitting_coefficient_α_eV_Å": "under 0.05"}, "ground_state": {"method": "r²SCAN", "program": "dft", "energy_above_hull_meV_per_atom": 57, "magnetic_order": "none"}, "notes_on_the_results": {"notes": ["Without the coupling, neither edge is a threefold level that lies clear of the other bands, so no split-off energy is given.", "Spins at the valence edge: the band's two branches lie 8.9 meV apart. The edge is a valley away from the k-points at which time reversal makes them meet, so it has no linear coefficient.", "Spins at the conduction edge: the band's two branches lie within 1 meV of each other. Near Γ they have no splitting that is linear in k, or one with a coefficient under 0.05 eV Å. The fit gives about 0.011, which is too small to be resolved here."]}, "run_times": {"this_property": ["r²SCAN+SOC single point with band energies (6 atoms, 147 k-points, with a search for the band edges over many further k-points): 12 s on 16 vCPUs (AMD EPYC)."]}}